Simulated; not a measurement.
{"formula": "BiAlSeCl4", "space_group": "I-4", "property": "spin–orbit splittings at the band edges", "method": {"name": "r²SCAN with spin–orbit coupling", "program": "dft", "known_error": "In our tests on 11 semiconductors with no atom heavier than tellurium, r²SCAN's split-off energies were typically 5% under the measured ones (in Carrier and Wei, arXiv:cond-mat/0403409), while its gaps are usually too narrow, and its spin splittings have had only one test against measurement (Sakano et al., arXiv:1205.3005)."}, "notes": ["The bands, and so the gap, were made self-consistent with spin–orbit coupling, with no atom moved.", "Coordinates of k are in the reciprocal axes of the conventional cell.", "The remaining notes are on the crystal's structure and ground state.", "Without spin–orbit coupling, the gap in r²SCAN+rVV10 of a compound of Pb, Bi or Po can be far wider than the real one, as it is in PbTe and Bi₂Te₃.", "With spin–orbit coupling a gap in r²SCAN+rVV10 is usually too narrow, so it needn't be nearer the real one than the gap without."], "values": {"r²SCAN_gap_without_the_coupling_eV": 2.97, "r²SCAN_gap_with_the_coupling_eV": 1.74, "valence_top_at": "Γ", "conduction_bottom_at": "zone-boundary point k = (0.5, 0.5, 0.5)", "valence_spin_splitting_meV": 0, "valence_spin_splitting_coefficient_α_eV_Å": "under 0.05", "conduction_spin_splitting_meV": 2}, "structure": {"cell": {"a": 11.931, "c": 11.15}, "sites": [["Bi", "8g", 0.061, 0.1589, 0.1206], ["Al", "8g", 0.0721, 0.3025, 0.4629], ["Se", "8g", 0.0561, 0.1483, 0.8679], ["Cl", "8g", 0.0519, 0.1359, 0.3873], ["Cl", "8g", 0.0848, 0.6326, 0.5191], ["Cl", "8g", 0.1073, 0.6515, 0.1818], ["Cl", "8g", 0.1822, 0.2999, 0.6158]], "relaxed_in": "r²SCAN+rVV10", "starting_structure": "a measured one from the Crystallography Open Database"}, "ground_state": {"method": "r²SCAN+rVV10", "program": "dft", "energy_above_hull_meV_per_atom": 5, "magnetic_order": "none"}, "notes_on_the_results": {"notes": ["Without the coupling, the valence edge at Γ has three levels within 170 meV. With it, the second pair of levels there lies 138 meV lower than the first, and the third 442 meV lower. The closest fit to one threefold level has a split-off energy of 344 meV. That doesn't count as a value, since without the coupling another level lies 416 meV lower, and the coupling here may be strong enough to mingle the two.", "Without the coupling, the conduction edge at the zone-boundary point k = (0.5, 0, 0.5) has three levels within 372 meV. With it, the second pair of levels there lies 1.28 eV higher than the first, and the third 1.33 eV higher. The closest fit to one threefold level has a split-off energy of 1.28 eV. That doesn't count as a value, since levels so far apart may be unrelated, and fit by chance.", "Spins at the valence edge: the band's two branches lie within 1 meV of each other. Near Γ they have no splitting that is linear in k, or one with a coefficient under 0.05 eV Å. The fit gives about 0.017, which is too small to be resolved here.", "Spins at the conduction edge: the band's two branches lie 1.9 meV apart. The edge is a valley away from the k-points at which time reversal makes them meet, so it has no linear coefficient. Of such points the band comes nearest to the edge at the zone-boundary point k = (0.5, 0, 0.5), 32 meV higher, near which its branches part by 2αk, with α of 0.15 eV Å roughly along [1 1 3] and next to nothing across it."]}, "run_times": {"this_property": ["r²SCAN single point, 2 runs (28 atoms): 12 s (16 k-points) and 44 s (4×4×4 k-mesh) on 4 vCPUs (AMD EPYC 9R45).", "r²SCAN single point with band energies (28 atoms, 16 k-points, bands at 14 k-points): 46 s on 4 vCPUs (Intel Xeon 6975P-C).", "r²SCAN single point with band energies (28 atoms, 16 k-points, bands at 17 k-points): 12 s on 16 vCPUs (AMD EPYC 9R45).", "r²SCAN+SOC single point with band energies (28 atoms, 16 k-points, with a search for the band edges over many further k-points): 2.8 min on 16 vCPUs (AMD EPYC).", "Together these used 54 vCPU-minutes."]}}